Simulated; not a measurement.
{"fragment": "SiHCl3", "formula": "SiHCl3", "covered_by": "iPr-dad*, 1 in the cell, or 0.7 a nm²", "abbreviations": {"iPr-dad": "1,4-diisopropyl-1,4-diazabutadiene, C8H16N2"}, "face": "CoSi₂(111)", "about": "Part of a network of reactions for the thermal atomic layer deposition of CoSi2 on itself. The slab was cut from the crystal at rev-vdW-DF2's lattice (a = 5.349 Å), and is 10.7 Å thick, with its lowest 50% of atoms held and Si outermost. In rev-vdW-DF2 it had the lowest surface energy of 18 endings of 9 low-index faces that aren't polar, each in its smallest cell, at chemical potentials midway between those of the film's equilibria with its two neighbouring solids. In rev-vdW-DF2's tests of this slab with Cl, CO and an adatom, a finer k-mesh than the energies' moved an energy of adsorption by up to 0.02 eV (1.6%), a wider cell (where the site was the same) by 0.01 eV (1.2%), and more held layers by 0.09 eV (7.5%), where the percentages are of those energies' mean size.", "method": "Plane-wave PAW DFT in our DFT code. rev-vdW-DF2 made the structures and vibrations, from starts that learned potentials proposed, and r²SCAN+rVV10, optB88-vdW and RPBE are single points on those structures. optB88-vdW is close kin to rev-vdW-DF2, so their agreement shows little. RPBE has no dispersion, so it binds large fragments too weakly, to the slab and to each other. A star marks what is adsorbed. Energies are electronic, with no zero-point energy unless they say so. PET-MAD ran with D3 dispersion. The slab is Co48Si96, with its lowest 72 atoms held, in a cell of 1.49 nm² by 30 Å, with a dipole correction. Its k-mesh is 2×2 shifted for structures and 3×3 shifted for energies, which are extrapolated from a Gaussian smearing of 0.2 eV. Each energy had a search for lower electronic states. rev-vdW-DF2's also tested for a magnet, and the other methods have spin only where it found one. In a bond or a structure the slab's atoms are marked (s) and the layer's (l), and z is from the slab's highest atom under the layer alone. Atoms count as bonded within 1.22 times the sum of their covalent radii plus 0.1 Å, and hollows of different stacking aren't told apart. Wavenumbers are with the slab held still, so by the reduced mass the stretch of a bond to one of its atoms is too low, by up to about half where that atom is much the lighter. The layer is held still too, so the stretch of a heavy atom's bond to one of its light atoms can be several times too low. The layer's copies are spectators, and whatever the equation names is added to them. Every structure has that same count, which stay whole on the slab but are arranged anew, and its energy is taken against the layer alone, as its own search arranged it, which needn't be the lowest way. What is added can squeeze the spectators into the rest of a small cell, which can cost more than on a wide face at this coverage. Only a metal atom that is added, bare or in a complex, may bond to spectators, and not if one of its ligands is their like. Any other bond to one counts as another species, and so as another step. Whether such a layer would form, or last at a process's temperature, isn't tested here.", "the_layer_alone_in_rev-vdW-DF2": {"copies_by_their_bonds": {"N to 1 Co and 1 Si (×2)": 1}}, "known_errors": ["Against 9 binding energies of H, O and small molecules on Ru, Rh and Ir, derived from measurements, the mean absolute error was 0.33 eV (29% of the mean size) in rev-vdW-DF2, 0.49 (43%) in r²SCAN+rVV10, 0.33 (29%) in optB88-vdW and 0.29 (25%) in RPBE. In rev-vdW-DF2, all of them were too strong. RPBE's error is mostly that of NH₃ and two alkanes, which it binds too weakly or not at all. In rev-vdW-DF2, 7 differences between them of over 0.2 eV (0.61 on average) were 25% off, and 100% had the right sign. So rev-vdW-DF2 missed our pass mark (0.2 eV and 25%, with differences under 50% off and 85% right in sign). Trends between faces are barely tested. No measured case had a halogen, a precursor or a large ligand, or was on Mo or a compound.", "That check is of clean faces. Among spectators only two values were checked, water's binding among O on Ru and CO's barrier to burning among O on Rh (with 0.44 of a layer, against the measured 0.5), and the mean absolute error was 0.18 eV (20% of the mean size) in rev-vdW-DF2, 0.33 (37%) in r²SCAN+rVV10, 0.18 (21%) in optB88-vdW and 0.27 (30%) in RPBE. These are too few for a pass.", "A lower arrangement may exist. A fragment that is no step's reactant has seldom had such a start.", "Of 161 random states and tops on covered faces, a search twice as long from another seed found one lower by over 0.1 eV for 29 (18%), by 1.12 eV at most, and only a higher one for 25. It found one for 1 of the 2 that had none.", "In 14 random cases with no spin in the narrower cells, VASP's r²SCAN+rVV10 gave the saddles' heights over their two ends within 0.008 eV of this program's on average (1.0% of their mean size), and 0.04 eV at worst."], "search": "The learned potential PET-MAD relaxed 56 starts, and then 32 changes to the lowest. The starts brought the free molecule down onto the layer or into a hole in it, or took its poses from the clean face, so a lower form may lie behind a barrier. Another learned potential relaxed the lowest again. DFT relaxed 4 of the proposed structures.", "reaction": "SiHCl3(g) → SiHCl3*", "its_energy_eV": {"covered": {"rev-vdW-DF2": -0.51, "r²SCAN+rVV10": -0.5, "optB88-vdW": -0.64, "RPBE": 0.16, "range": "0.80 eV, 177% of their mean size (0.14 eV without RPBE)", "signs": "differ, but only by RPBE's"}, "clean": {"rev-vdW-DF2": -0.39, "r²SCAN+rVV10": -0.41, "optB88-vdW": -0.5, "RPBE": 0.22}}, "rise_from_the_clean_face_eV": {"rev-vdW-DF2": -0.12, "r²SCAN+rVV10": -0.1, "optB88-vdW": -0.14, "RPBE": -0.07, "range": "0.07 eV, 65% of their mean size (0.04 eV without RPBE)", "signs": "agree"}, "in_rev-vdW-DF2": {"bonded": "it lies clear of the slab", "bonded_on_the_clean_face": "no bond to the slab", "bonds_to_the_slab_Å": "none, and the nearest contact is 2.88 Å", "own_bonds_Å": {"Cl1–Si2": 2.05, "Si2–H3": 1.48, "Si2–Cl4": 2.06, "Si2–Cl5": 2.05}, "bader_charge_e": -0.07, "bader_charges_e": {"Cl1": -0.74, "Si2": 2.78, "H3": -0.63, "Cl4": -0.74, "Cl5": -0.74}, "work_function_eV": {"the_layer_alone": 4.18, "with_it": 4.42}, "wavenumbers_cm-1": "12 14 22 39 43 47 164 165 233 454 551 560 719 729 2218", "to_the_nearest_spectators_Å": ["Cl4–H(l) 3.00"], "structure_Å": "Cl1 0.00 0.00 3.82; Si2 -1.84 0.77 3.36; H3 -1.87 1.28 1.98; Cl4 -2.27 2.31 4.65; Cl5 -3.27 -0.69 3.62; H(l) -4.05 3.85 2.78"}, "notes": ["Some of the clean face's values are from a cell of another width."], "run_times": ["a search for a fragment's layers with the learned potential PET-MAD (274 atoms): 5,647 s on 16 vCPUs (AMD EPYC).", "anneals by molecular dynamics, and relaxations with a learned potential, and not DFT (170 atoms): 119 s on one shared H100.", "relaxations with a learned potential, and not DFT, 2 runs (170 to 175 atoms): 2 s each on one shared H100.", "rev-vdW-DF2 relaxation of a slab in our DFT code, 9 runs (170 to 175 atoms): 358 to 1,226 s each on 16 vCPUs (AMD EPYC, Intel Xeon).", "rev-vdW-DF2 single point on a slab in our DFT code, with a search for lower electronic states, 4 runs (170 to 175 atoms): 105 to 1,217 s each on 16 vCPUs (AMD EPYC, Intel Xeon).", "a search for a fragment's poses with the learned potential PET-MAD (149 atoms): 707 s on 16 vCPUs (AMD EPYC).", "a search for a fragment's poses among spectators with the learned potential PET-MAD (175 atoms): 476 s on 16 vCPUs (Intel Xeon).", "r²SCAN+rVV10 single point on a slab in our DFT code, with a search for lower electronic states, 2 runs (170 to 175 atoms): 313 to 344 s each on 16 vCPUs (AMD EPYC).", "optB88-vdW single point on a slab in our DFT code, with a search for lower electronic states, 2 runs (170 to 175 atoms): 125 to 367 s each on 16 vCPUs (AMD EPYC, Intel Xeon).", "RPBE single point on a slab in our DFT code, with a search for lower electronic states, 2 runs (170 to 175 atoms): 94 to 343 s each on 16 vCPUs (AMD EPYC, Intel Xeon).", "rev-vdW-DF2 force constants of an adsorbate by finite differences in our DFT code (175 atoms): 1,213 s on 16 vCPUs (Intel Xeon)."]}